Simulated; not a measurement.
{"material": "amorphous Ga₀.₈Si₀.₂O₀.₉₇N₀.₄₂ on 4H-SiC", "family": "amorphous insulators on GaN and silicon carbide", "design": {"channel": "4H-SiC", "host": "Ga", "guest": "Si", "share": 0.2, "nitrogen": 0.3}, "what": "one cell of amorphous Ga₀.₈Si₀.₂O₀.₉₇N₀.₄₂", "formula": "Ga42N22O52Si11", "method": "Quenched from the melt with the learned potential PET-MAD, which also gave the vibrations, and relaxed with its cell in r²SCAN (our DFT code). The gap with vibrations is from one snapshot, so its difference from the gap at rest is noisy. A gap is at Γ. It passes over one filled level for every 20 anions, and up to as many empty ones that are spread over fewer than ten atoms. The optical permittivity is from r²SCAN in VASP.", "check_against_measurements": {"summary": "Barriers for holes were compared with 18 photoemission values from three groups, mostly of simple oxides on GaN. A change of insulator within one group's values was 0.63 eV off, against 1.03 eV for predicting no change, but among the metal oxides alone it was hardly better than predicting no change. Barriers for electrons failed the same check (1.6 eV off, no better than no change), and oxynitrides, the interface's own dipole and the other properties are unchecked.", "properties": {"barrier for holes": {"bar": "missed, with an error in a change of 0.63 eV, where 0.5 was allowed and predicting no change gives 1.03", "least_change_taken_as_resolved": "0.65 eV"}}, "failed": {"barrier for electrons": "an error in a change of 1.63 eV, against a bar of 0.50 and 1.60 for predicting no change"}}, "known_limit": "Against 12 measured cases on GaN and SiC, ten of this method's conduction edges were within about 0.8 eV, as often high as low. MgO's was about 3 eV too low, and that of an oxide of Al and Ti 1.5 eV too high. So a change in the barrier for electrons between insulators was no better than predicting none.", "caveats": ["By our own rule, a cell is partly crystallised if its cations' strongest Bragg peak is over half a perfect crystal's. Glassy ones have 0.15 to 0.4 of it, and some lie between.", "The hybrid's gaps of these glasses can miss those of real films by about 2 eV either way. Silica's is 9.9 eV against a measured 8.9 (Afanas'ev and Stesmans, 2000), and MgO's barriers on GaN are 2.3 eV for holes and 0.1 for electrons, against a measured 1.2 and 2.8 (Supardan and colleagues, 2019)."], "quench_ps": 15.0, "partly_crystallised": false, "density_g_cm3": 4.545, "optical_permittivity_zz": 3.751, "gap_ev": {"r2scan": 2.151, "hse06": 3.121, "dielectric_dependent_pbe0": 4.0, "dielectric_dependent_pbe0_with_vibrations": 3.863}, "cations": {"Ga": {"anions_around": 4.19, "median_bond_angstrom": 1.922}, "Si": {"anions_around": 4.0, "median_bond_angstrom": 1.652}}, "largest_force_left_ev_angstrom": 0.046, "structure_from_learned_potential": {"lattice_angstrom": [[11.715, 0.0, 0.0], [0.0, 11.715, 0.0], [0.0, 0.0, 11.715]], "sites_fractional": [["Ga", 0.7232, 0.7841, 0.202], ["N", 0.9429, 0.5712, 0.7894], ["O", 0.8279, 0.4281, 0.6449], ["Si", 0.738, 0.9459, 0.9945], ["Ga", 0.411, 0.757, 0.7096], ["Ga", 0.0554, 0.7642, 0.2819], ["O", 0.0455, 0.0605, 0.7841], ["Ga", 0.0826, 0.044, 0.304], ["O", 0.3095, 0.3924, 0.3192], ["O", 0.4472, 0.732, 0.3491], ["N", 0.4327, 0.8972, 0.9979], ["N", 0.9527, 0.6428, 0.3576], ["Ga", 0.4475, 0.7456, 0.0006], ["N", 0.1623, 0.6423, 0.2577], ["Ga", 0.1878, 0.2985, 0.3319], ["N", 0.6492, 0.0077, 0.9052], ["Ga", 0.9938, 0.4507, 0.6898], ["N", 0.0478, 0.3684, 0.2798], ["N", 0.5261, 0.4667, 0.278], ["O", 0.9884, 0.5095, 0.0974], ["O", 0.408, 0.2988, 0.713], ["Ga", 0.6566, 0.1339, 0.1782], ["Si", 0.7884, 0.3644, 0.5231], ["O", 0.1484, 0.9364, 0.9707], ["O", 0.4353, 0.1051, 0.6229], ["N", 0.7859, 0.0432, 0.103], ["O", 0.2686, 0.3633, 0.8849], ["O", 0.2609, 0.5199, 0.0249], ["Si", 0.1611, 0.0572, 0.0383], ["Ga", 0.03, 0.7093, 0.7591], ["O", 0.9463, 0.1461, 0.3147], ["O", 0.6176, 0.0219, 0.5712], ["Ga", 0.5755, 0.1464, 0.9545], ["Ga", 0.4471, 0.4102, 0.6071], ["Ga", 0.4247, 0.6808, 0.4914], ["N", 0.8238, 0.9906, 0.4846], ["Ga", 0.9767, 0.6706, 0.5179], ["Ga", 0.2729, 0.6315, 0.1478], ["O", 0.6811, 0.6379, 0.7789], ["O", 0.207, 0.1352, 0.3161], ["Ga", 0.7855, 0.5246, 0.7674], ["O", 0.2199, 0.7273, 0.0132], ["N", 0.2477, 0.9863, 0.5644], ["Ga", 0.1516, 0.0537, 0.6718], ["Ga", 0.2142, 0.5849, 0.6228], ["Ga", 0.0574, 0.3567, 0.0862], ["O", 0.2908, 0.4547, 0.6468], ["O", 0.5168, 0.0835, 0.1136], ["Ga", 0.5369, 0.5559, 0.8072], ["N", 0.0748, 0.8969, 0.3792], ["Ga", 0.8305, 0.1839, 0.0289], ["O", 0.1953, 0.2532, 0.4925], ["Ga", 0.6827, 0.3925, 0.9897], ["O", 0.4776, 0.3224, 0.466], ["O", 0.0318, 0.3717, 0.9296], ["N", 0.0724, 0.3113, 0.7049], ["N", 0.6768, 0.2405, 0.0403], ["Si", 0.4066, 0.9917, 0.107], ["O", 0.2899, 0.066, 0.0844], ["Ga", 0.0427, 0.5322, 0.2625], ["O", 0.1721, 0.6268, 0.7741], ["Ga", 0.4975, 0.963, 0.8651], ["O", 0.8092, 0.6661, 0.5478], ["O", 0.7055, 0.823, 0.0537], ["O", 0.4381, 0.0976, 0.3995], ["Ga", 0.5032, 0.4808, 0.0977], ["Ga", 0.7427, 0.9685, 0.3452], ["O", 0.8471, 0.8775, 0.2547], ["Ga", 0.2887, 0.107, 0.4583], ["Ga", 0.473, 0.9006, 0.3447], ["O", 0.0262, 0.7639, 0.9013], ["O", 0.6932, 0.2603, 0.5246], ["Si", 0.9287, 0.2812, 0.2654], ["O", 0.6697, 0.4814, 0.1163], ["N", 0.45, 0.1216, 0.8642], ["O", 0.0252, 0.8148, 0.12], ["O", 0.418, 0.5218, 0.4753], ["N", 0.6846, 0.1248, 0.3376], ["O", 0.8008, 0.4418, 0.9025], ["N", 0.2947, 0.7188, 0.5828], ["O", 0.7404, 0.8555, 0.6655], ["O", 0.6235, 0.8823, 0.2942], ["O", 0.7445, 0.4673, 0.4344], ["Si", 0.2919, 0.3771, 0.0183], ["Ga", 0.8232, 0.1575, 0.439], ["N", 0.9077, 0.2898, 0.4832], ["Si", 0.395, 0.1654, 0.7433], ["Ga", 0.8944, 0.0345, 0.8205], ["Ga", 0.1929, 0.8424, 0.5358], ["O", 0.4546, 0.8919, 0.498], ["O", 0.035, 0.0823, 0.5548], ["O", 0.5316, 0.6956, 0.6079], ["Si", 0.1052, 0.8097, 0.0011], ["Ga", 0.9473, 0.5046, 0.9429], ["O", 0.9383, 0.255, 0.1228], ["O", 0.889, 0.1808, 0.8865], ["O", 0.3828, 0.9248, 0.225], ["O", 0.2516, 0.1622, 0.7388], ["O", 0.8091, 0.064, 0.6971], ["O", 0.5564, 0.4712, 0.9351], ["O", 0.8706, 0.9315, 0.9399], ["O", 0.5654, 0.4716, 0.6818], ["Si", 0.4855, 0.9751, 0.604], ["Ga", 0.6911, 0.4478, 0.27], ["Ga", 0.0449, 0.2428, 0.5533], ["O", 0.0639, 0.546, 0.5761], ["N", 0.6939, 0.6466, 0.2767], ["Ga", 0.9778, 0.9379, 0.5091], ["N", 0.4169, 0.6652, 0.85], ["Ga", 0.5652, 0.1807, 0.4464], ["O", 0.062, 0.0357, 0.1444], ["Ga", 0.0398, 0.2269, 0.8509], ["Ga", 0.6843, 0.7164, 0.6396], ["Ga", 0.2663, 0.614, 0.8969], ["Ga", 0.7937, 0.6195, 0.3957], ["N", 0.0371, 0.7971, 0.6047], ["N", 0.467, 0.9002, 0.7242], ["O", 0.1215, 0.166, 0.9703], ["O", 0.2051, 0.3241, 0.1113], ["O", 0.4172, 0.3558, 0.0681], ["Ga", 0.239, 0.3312, 0.7359], ["N", 0.4409, 0.6373, 0.1211], ["Si", 0.7449, 0.9803, 0.6124], ["O", 0.8004, 0.3318, 0.2677], ["Ga", 0.5316, 0.6337, 0.2632], ["Ga", 0.923, 0.9483, 0.1255], ["Si", 0.4295, 0.4215, 0.3756]]}, "structure_after_r2scan": {"lattice_angstrom": [[11.572, 0.096, -0.077], [0.096, 11.832, 0.269], [-0.077, 0.269, 11.688]], "sites_fractional": [["Ga", 0.7297, 0.7861, 0.2077], ["N", 0.9324, 0.5717, 0.7829], ["O", 0.828, 0.4232, 0.643], ["Si", 0.7433, 0.9507, 0.9986], ["Ga", 0.4061, 0.7632, 0.7044], ["Ga", 0.0553, 0.7622, 0.2847], ["O", 0.0467, 0.0633, 0.7854], ["Ga", 0.0871, 0.044, 0.3073], ["O", 0.3085, 0.3966, 0.3195], ["O", 0.4519, 0.7302, 0.3513], ["N", 0.4387, 0.8956, 0.9972], ["N", 0.9504, 0.6438, 0.3586], ["Ga", 0.4368, 0.745, 0.9969], ["N", 0.1597, 0.6374, 0.2575], ["Ga", 0.1907, 0.2972, 0.3251], ["N", 0.6566, 0.0109, 0.9012], ["Ga", 0.9931, 0.4537, 0.6905], ["N", 0.0458, 0.3685, 0.2756], ["N", 0.5266, 0.4687, 0.2813], ["O", 0.985, 0.5115, 0.0906], ["O", 0.4075, 0.2964, 0.7108], ["Ga", 0.6559, 0.1372, 0.1759], ["Si", 0.7915, 0.36, 0.5232], ["O", 0.1484, 0.9351, 0.9729], ["O", 0.4317, 0.1055, 0.6209], ["N", 0.7884, 0.0456, 0.1059], ["O", 0.273, 0.357, 0.8907], ["O", 0.2575, 0.5143, 0.026], ["Si", 0.1619, 0.0532, 0.0382], ["Ga", 0.0196, 0.7096, 0.7586], ["O", 0.9491, 0.1465, 0.3148], ["O", 0.6163, 0.027, 0.5681], ["Ga", 0.5777, 0.1442, 0.9498], ["Ga", 0.4519, 0.4125, 0.6117], ["Ga", 0.4201, 0.6748, 0.4921], ["N", 0.8257, 0.9931, 0.4845], ["Ga", 0.972, 0.6749, 0.5182], ["Ga", 0.2683, 0.6247, 0.1469], ["O", 0.6781, 0.6394, 0.7797], ["O", 0.209, 0.136, 0.3174], ["Ga", 0.7731, 0.5174, 0.7574], ["O", 0.2185, 0.7244, 0.0112], ["N", 0.252, 0.9837, 0.5705], ["Ga", 0.1541, 0.051, 0.6749], ["Ga", 0.2109, 0.5906, 0.6277], ["Ga", 0.0563, 0.3616, 0.0848], ["O", 0.2964, 0.4652, 0.6604], ["O", 0.5216, 0.0773, 0.1087], ["Ga", 0.5329, 0.5627, 0.8072], ["N", 0.0823, 0.8935, 0.3846], ["Ga", 0.8316, 0.1858, 0.0266], ["O", 0.1993, 0.2526, 0.4909], ["Ga", 0.6737, 0.3923, 0.9887], ["O", 0.48, 0.3234, 0.4726], ["O", 0.0287, 0.3736, 0.9265], ["N", 0.0753, 0.3151, 0.7045], ["N", 0.6742, 0.2396, 0.0354], ["Si", 0.412, 0.9878, 0.1033], ["O", 0.2934, 0.0626, 0.0798], ["Ga", 0.0384, 0.5319, 0.2629], ["O", 0.1646, 0.6279, 0.7756], ["Ga", 0.5047, 0.9614, 0.8625], ["O", 0.8023, 0.6664, 0.546], ["O", 0.7129, 0.828, 0.0585], ["O", 0.4375, 0.1073, 0.4001], ["Ga", 0.5001, 0.4814, 0.1017], ["Ga", 0.7484, 0.9725, 0.3423], ["O", 0.8549, 0.8777, 0.2598], ["Ga", 0.2917, 0.1105, 0.4645], ["Ga", 0.4795, 0.8922, 0.3444], ["O", 0.0234, 0.7677, 0.8975], ["O", 0.6962, 0.2577, 0.5225], ["Si", 0.9293, 0.2803, 0.2608], ["O", 0.6684, 0.4768, 0.1148], ["N", 0.451, 0.1172, 0.8615], ["O", 0.026, 0.8126, 0.1201], ["O", 0.417, 0.5193, 0.4774], ["N", 0.685, 0.1264, 0.3358], ["O", 0.792, 0.4386, 0.8983], ["N", 0.2912, 0.7213, 0.5787], ["O", 0.74, 0.8548, 0.6632], ["O", 0.6323, 0.8795, 0.301], ["O", 0.7473, 0.4652, 0.432], ["Si", 0.2935, 0.3724, 0.024], ["Ga", 0.8252, 0.1593, 0.4383], ["N", 0.9104, 0.2868, 0.4845], ["Si", 0.3933, 0.1632, 0.7399], ["Ga", 0.8953, 0.0392, 0.8225], ["Ga", 0.1916, 0.8479, 0.5262], ["O", 0.4562, 0.8952, 0.496], ["O", 0.0382, 0.0819, 0.5544], ["O", 0.5269, 0.6928, 0.6092], ["Si", 0.1017, 0.8092, 0.9992], ["Ga", 0.9377, 0.5034, 0.9374], ["O", 0.937, 0.2579, 0.1197], ["O", 0.8866, 0.1838, 0.8823], ["O", 0.3877, 0.9228, 0.2245], ["O", 0.25, 0.162, 0.7366], ["O", 0.81, 0.06, 0.695], ["O", 0.5443, 0.4744, 0.9372], ["O", 0.8801, 0.9391, 0.9503], ["O", 0.5711, 0.4693, 0.692], ["Si", 0.4835, 0.9771, 0.6002], ["Ga", 0.6921, 0.4469, 0.27], ["Ga", 0.0502, 0.2437, 0.5554], ["O", 0.0628, 0.5494, 0.5761], ["N", 0.6943, 0.6444, 0.2709], ["Ga", 0.9792, 0.9389, 0.515], ["N", 0.4103, 0.6698, 0.8478], ["Ga", 0.5671, 0.1807, 0.4463], ["O", 0.0671, 0.0306, 0.1481], ["Ga", 0.0391, 0.2301, 0.8497], ["Ga", 0.6803, 0.7208, 0.6392], ["Ga", 0.2628, 0.6125, 0.8968], ["Ga", 0.7901, 0.6176, 0.3966], ["N", 0.0314, 0.7966, 0.6051], ["N", 0.4748, 0.8981, 0.7228], ["O", 0.1186, 0.1645, 0.9716], ["O", 0.2043, 0.3175, 0.1156], ["O", 0.4197, 0.3535, 0.0797], ["Ga", 0.2415, 0.334, 0.7405], ["N", 0.4355, 0.6353, 0.1211], ["Si", 0.7452, 0.9809, 0.6106], ["O", 0.7992, 0.3288, 0.2678], ["Ga", 0.5305, 0.6337, 0.261], ["Ga", 0.9276, 0.949, 0.1263], ["Si", 0.4296, 0.4216, 0.3789]]}, "run_times": ["r²SCAN and HSE06 on the channel's crystal in our DFT code (8 atoms): 8 s on 16 vCPUs (Intel Xeon).", "melt, quench and vibrations of the glass with PET-MAD, 6 runs (127 atoms): 2,746 to 3,170 s each on 4 vCPUs (AMD EPYC).", "r²SCAN relaxation of the glass in our DFT code, 6 runs (127 atoms): 212 to 664 s each on 16 vCPUs (Intel Xeon).", "levels of the glass in our DFT code, once with HSE06 and twice with dielectric-dependent PBE0, 6 runs (127 atoms): 625 to 911 s each on 16 vCPUs (Intel Xeon).", "melt and quench of the insulator on the channel with PET-MAD, 10 runs (298 atoms): 1,066 to 2,750 s each on 16 vCPUs (AMD EPYC, Intel Xeon).", "r²SCAN relaxation of the stack in our DFT code, 10 runs (394 atoms): 222 to 435 s each on 16 vCPUs (Intel Xeon)."]}